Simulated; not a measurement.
{"formula": "NbV2Rh", "space_group": "P4_2/mmc", "property": "Bader charges", "method": {"name": "r²SCAN, with Bader's analysis of the density", "program": "our DFT code", "known_error": "In our tests on over 100 crystals, our DFT code's and VASP's mean charges of an element differed by 0.01 e in the median, and by about 0.3 e at most, in perchlorates, where our DFT code's match a calculation with all the electrons."}, "notes": ["A Bader charge is not an oxidation state: in a salt it's usually smaller, and in an alloy it also counts how the atoms share the space.", "Our own script averages the atoms' charges, and gives any maximum of the density on a bond between two like atoms of a non-metal or metalloid to those atoms.", "Electrons between the atoms, as in an electride, count as an atom's unless the density has a maximum there."], "structure": {"cell": {"a": 4.865, "c": 4.968}, "sites": [["Nb", "2e", 0, 0, 0.25], ["V", "4k", 0.254, 0.5, 0.5], ["Rh", "2c", 0, 0.5, 0]], "relaxed_in": "r²SCAN", "starting_structure": "a calculated one from the Open Quantum Materials Database"}, "values": {"mean_charges_e": {"Nb": 0.64, "V": 0.65, "Rh": -1.94}, "mean_basin_volumes_Å3": {"Nb": 14.4, "V": 11.7, "Rh": 21.0}}, "ground_state": {"method": "r²SCAN", "program": "our DFT code", "energy_above_hull_meV_per_atom": 77, "magnetic_order": "none"}, "run_times": {"this_property": ["Our DFT code, r²SCAN single point with Bader charges (8 atoms, 686 k-points): 45 s on 4 vCPUs (Intel Xeon)."]}}